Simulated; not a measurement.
{"molecule": "NiCp(OH)", "what": "The cross section and rate for the ionisation of (cyclopentadienyl)(hydroxo)nickel by electrons, with its polarisability, in the gas", "formula": "C5H6NiO", "ligands": {"Cp": "cyclopentadienyl", "OH": "hydroxo"}, "about": "Each species is calculated as one molecule in vacuum, in its lowest form found. Molecules are chosen to fill series, and some have never been made.", "series": ["The ions of MCp(OH), in the gas", "The ions of Ni(OH)X, in the gas", "The ions of NiCpX, in the gas", "The ions of NiCp₂₋ₙ(OH)ₙ, in the gas"], "method": {"structure": "The lowest form found of the neutral, a triplet, from starts that the learned potential OrbMol-v2 proposed. It was relaxed in ωB97X-D3(BJ), in PySCF.", "cross_section": "The binary-encounter-Bethe (BEB) model of Kim and Rudd (Phys. Rev. A 50, 3954), a formula with no fitted constant, on the binding and kinetic energies of Hartree–Fock orbitals from PySCF 2.15.1. Those are in def2-TZVP. The level with the largest share (77%) of the orbital that ωB97X-D3(BJ)'s ion lacks is moved to ωB97M-V's vertical ionisation energy, as is any that lies above that, and the others keep Hartree–Fock's energies, which are often too deep. The rates depend strongly on those levels, so they're rougher than the peak. It's the total over all the ions that a collision gives, but leaves out excitation followed by autoionisation. Orbitals of like energies are listed together. Atoms beyond Ne have that basis uncontracted, and SBKJC core potentials, after Huo and Kim (Chem. Phys. Lett. 319, 576). Ionisation from those cores is left out.", "on_G₀W₀'s_levels": "The same sum, on ωB97X-D3(BJ)'s orbitals in that basis, with their binding energies from PySCF's G₀W₀ (density-fitted, by analytic continuation), and with no level moved. Each estimates a band of the photoelectron spectrum, without spin–orbit coupling, though beyond about 20 eV a real band often breaks up into satellites. Levels that DFT puts deeper than 40 eV only keep DFT's energies, and are marked so. A level's make-up is Löwdin's, in the free atoms' orbitals. Each spin has levels of its own, which only roughly stand for the ion's multiplets.", "dipole_and_polarisability": "ωB97M-V without its VV10 term, in PySCF, with all electrons in x2c-TZVPPall and diffuse functions. The polarisability is the electronic part alone, from the dipole in small static fields."}, "checks_against_measurements": ["On 1 measured peak cross section of a transition metal's compound, BEB on Hartree–Fock's levels is off by 0.30 Å² (2.0%), but that is too few to judge. BEB on G₀W₀'s levels is off by 9.7%.", "The rates, and the cross sections away from the peak, aren't checked.", "On 23 measured first photoelectron bands of transition metals' compounds (mostly closed shells), G₀W₀ is off by a mean of 0.25 eV (2.6%) and at most 0.7 eV, which passes the limit of 5% that was set beforehand. Their deeper levels aren't checked.", "On 16 measured polarisabilities (of hydrides, halides, three metallocenes and OsO4), ωB97M-V is off by a mean of 0.31 Å³ (3.6%), which passes the limit of 6% that was set beforehand, as do its trends. It had no case like this one, so this counts as unchecked."], "doubts": ["Some of these results are doubtful; see the notes after them."], "vertical_ionisation_energy_eV": {"ωB97M-V": 8.45, "PBE0-D3(BJ)": 8.34, "r²SCAN-D4": 7.97, "B2GP-PLYP-D3(BJ)": 8.64, "CCSD(T)": 8.36}, "Hartree–Fock_orbitals_[binding_eV,kinetic_eV,electrons]": [[8.8, 39.5, 1, "moved to the ionisation energy"], [9.0, 39.3, 1], [9.5, 34.0, 2], [11.8, 56.5, 1], [12.2, 65.3, 3], [14.6, 38.0, 2], [14.6, 44.4, 2], [14.9, 133.4, 1], [15.3, 29.8, 1], [15.3, 39.4, 3], [15.3, 53.8, 2], [15.6, 89.2, 1], [16.2, 201.2, 2], [18.3, 116.1, 1], [18.3, 231.6, 2], [19.0, 91.7, 1], [19.9, 56.6, 1], [20.4, 131.6, 1], [20.5, 38.2, 2], [20.5, 80.5, 1], [20.6, 61.8, 1], [20.8, 207.3, 2], [26.6, 42.8, 3], [26.7, 45.6, 1], [32.5, 38.6, 2], [33.8, 73.2, 2], [85.9, 125.6, 3], [92.4, 127.3, 2], [94.2, 128.1, 1], [132.5, 66.2, 1], [138.5, 66.9, 1], [306.0, 435.9, 10], [557.4, 794.4, 2]], "BEB_cross_section_Å²": {"10 eV": 0.279, "12 eV": 0.906, "15 eV": 2.07, "20 eV": 4.75, "30 eV": 9.03, "50 eV": 13.0, "70 eV": 14.2, "100 eV": 14.3, "200 eV": 12.1, "500 eV": 7.54, "1000 eV": 4.72}, "its_peak": {"eV": 85, "Å²": 14.4}, "BEB_rate_coefficient_for_Maxwellian_electrons_m³_per_s": {"kT = 2 eV": {"value": 4.6e-16, "with_the_methods'_highest_and_lowest_ionisation_energies": [4.4e-16, 5.1e-16]}, "kT = 3 eV": {"value": 3.2e-15, "with_the_methods'_highest_and_lowest_ionisation_energies": [3.1e-15, 3.4e-15]}, "kT = 5 eV": {"value": 1.9e-14, "with_the_methods'_highest_and_lowest_ionisation_energies": [1.8e-14, 1.9e-14]}, "kT = 10 eV": {"value": 9.4e-14, "with_the_methods'_highest_and_lowest_ionisation_energies": [9.3e-14, 9.5e-14]}}, "on_G₀W₀'s_levels": {"G₀W₀_levels_[binding_eV,kinetic_eV,electrons,make-up]": [[8.4, 70.8, 2, "78% C 2p"], [9.5, 48.9, 2, "71% C 2p"], [9.9, 167.9, 1, "65% Ni 3d, 23% O 2p"], [10.1, 113.1, 1, "46% O 2p, 38% Ni 3d"], [10.1, 191.4, 2, "76% Ni 3d"], [10.6, 66.9, 1, "77% O 2p"], [10.6, 82.9, 1, "66% O 2p"], [10.9, 136.2, 1, "48% O 2p, 43% Ni 3d"], [11.2, 201.2, 1, "73% Ni 3d"], [11.2, 223.6, 2, "90% Ni 3d"], [13.3, 65.0, 1, "64% C 2p"], [13.3, 77.1, 3, "58% C 2p"], [13.5, 38.6, 2, "77% C 2p"], [13.9, 31.4, 2, "81% C 2p"], [14.1, 136.7, 2, "52% Ni 3d, 30% C 2p"], [14.2, 36.3, 2, "70% C 2p, 26% H 1s"], [15.7, 70.7, 1, "57% O 2p"], [15.9, 79.4, 1, "53% O 2p"], [17.9, 31.1, 2, "54% C 2p, 29% H 1s"], [18.4, 37.5, 4, "48% C 2p, 25% C 2s"], [22.9, 42.9, 4, "55% C 2s, 30% C 2p"], [27.5, 40.4, 2, "61% C 2s, 24% C 2p"], [29.0, 73.0, 2, "74% O 2s"], [73.9, 125.2, 3, "100% Ni 3p", "DFT's"], [76.0, 126.3, 2, "100% Ni 3p", "DFT's"], [77.5, 126.6, 1, "99% Ni 3p", "DFT's"], [114.9, 65.9, 1, "98% Ni 3s", "DFT's"], [117.4, 66.4, 1, "98% Ni 3s", "DFT's"], [280.1, 435.4, 10, "99% C 1s", "DFT's"], [521.7, 793.9, 2, "100% O 1s", "DFT's"]], "BEB_cross_section_Å²": {"10 eV": 0.24, "12 eV": 1.0, "15 eV": 2.57, "20 eV": 5.76, "30 eV": 10.7, "50 eV": 15.3, "70 eV": 16.7, "100 eV": 16.8, "200 eV": 14.3, "500 eV": 9.06, "1000 eV": 5.69}, "its_peak": {"eV": 87, "Å²": 16.9}, "BEB_rate_coefficient_for_Maxwellian_electrons_m³_per_s": {"kT = 2 eV": 5.1e-16, "kT = 3 eV": 3.7e-15, "kT = 5 eV": 2.2e-14, "kT = 10 eV": 1.1e-13}, "agreement": "Its first level, at 8.40 eV, is 1% below ωB97M-V's vertical ionisation energy. Its peak is 18% above that on Hartree–Fock's levels, and its rate at kT = 3 eV is 16% above theirs."}, "in_ωB97M-V": {"dipole_moment_D": 1.87, "mean_polarisability_Å³": 12.1}, "atoms_in_ωB97X-D3(BJ)_Å": "Ni 0.000 0.000 0.000; C 0.940 -1.422 1.325; C -0.132 -2.052 0.630; C -1.339 -1.384 0.987; C -1.012 -0.343 1.902; C 0.396 -0.367 2.112; H 1.994 -1.692 1.256; H -0.044 -2.890 -0.061; H -2.336 -1.619 0.612; H -1.715 0.362 2.347; H 0.961 0.317 2.744; O 0.127 1.406 -1.050; H -0.014 2.322 -0.802", "notes_on_the_results": {"doubts": ["In ωB97M-V, NiCp(OH)⁺ at the neutral's structure is a mixture of spins (⟨S²⟩ is 1.20, against 0.75 for a pure doublet), and no energy is corrected for that."]}, "run_times": ["ωB97X-D3(BJ) relaxations of a neutral species, with its vibrations, and its single points in four functionals and with spin–orbit coupling, and its ions at that structure, its Hartree–Fock orbitals and its dipole in small fields, in PySCF (13 atoms): 1,423 s on 8 vCPUs (AMD EPYC).", "ωB97X-D3(BJ) single points of a neutral and its cation, with the neutral's Hartree–Fock orbitals and G0W0 levels, in PySCF (13 atoms): 351 s on 4 vCPUs (Intel Xeon)."]}